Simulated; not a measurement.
{"formula": "FeSb2O4", "space_group": "Pbam", "property": "relaxed structure and ground state", "method": {"name": "PBE+D3", "program": "dft", "in_general": "The crystal is relaxed with density functional theory in a plane-wave PAW code, using PBE+D3, with spin. That is PBE, a GGA functional, with the D3(BJ) correction for dispersion forces. DFT starts from a learned potential's guess (PET-MAD or PET-OMat) where that lies near the starting structure, and from the starting structure too where the guess goes far. A few collinear magnetic orders are tried wherever a moment survives, and the relaxation keeps the starting symmetry unless such an order lowers it. All this is at 0 K, for perfectly ordered crystals, without zero-point energy, spin–orbit coupling or a Hubbard U."}, "caution": "Some of these results are doubtful; see the notes after them.", "values": {"volume_Å3_per_atom": 15.9, "density_g_per_cm3": 5.42, "formation_energy_eV_per_atom": -1.208, "band_gap_eV": 0.3, "least_direct_gap_eV": 0.37, "magnetic_order": "antiferromagnetic", "net_spin_moment_μB_per_formula_unit": 0.0, "largest_atomic_spin_moment_μB": 3.36}, "structure": {"cell": {"a": 8.374, "b": 9.042, "c": 5.879}, "sites": [["Fe", "4e", 0, 0, 0.2243], ["Sb", "4g", 0.1494, 0.3265, 0], ["Sb", "4h", 0.1746, 0.6816, 0.5], ["O", "4g", 0.1561, 0.1091, 0], ["O", "4h", 0.0928, 0.1457, 0.5], ["O", "8i", 0.1869, 0.8372, 0.25]], "relaxed_in": "PBE+D3", "starting_structure": "a measured one from the Crystallography Open Database", "before_relaxation": {"space_group": "P4_2/mbc", "cell": {"a": 8.59, "c": 5.913}, "sites": [["Fe", "4d", 0, 0.5, 0.25], ["Sb", "8h", 0.1659, 0.1764, 0], ["O", "8g", 0.1794, 0.6794, 0.25], ["O", "8h", 0.1412, 0.3982, 0]]}}, "measured": ["Measured at an unlisted temperature, in space group P4_2/mbc: a = 8.590 Å and c = 5.913 Å (Tschermaks Mineralogische und Petrographische Mitteilungen 22, 236, 1975; COD 9009583). The relaxed volume is 2.0% larger. The relaxed crystal is less symmetric than the measured one: its cell's shape differs by strains of up to 4.5%, and its atoms are displaced by up to 0.16 Å."], "notes_on_the_results": {"notes": ["Relaxed FeSb₂O₄: space group Pbam, 28 atoms in the primitive cell, 15.90 Å³ per atom, 5.42 g/cm³", "The crystal began in space group P4_2/mbc with 28 atoms in the primitive cell, and lost some of that symmetry.", "Neighbours: Fe has 6 O (2 at 2.10, 2 at 2.15 and 2 at 2.23 Å) and 1 Fe at 2.64 Å [FeO₆ octahedron, angles 78 to 102°]. Sb1 has 3 O (1 at 1.97 and 2 at 2.01 Å) [SbO₃ trigonal pyramid]. Sb2 has 4 O (1 at 1.97, 2 at 2.04 and 1 at 2.73 Å) [SbO₃ trigonal pyramid]. O1 has 1 Sb at 1.97 Å and 2 Fe at 2.10 Å. O2 has 2 Sb at 1.97 and 2.73 Å and 2 Fe at 2.23 Å. O3 has 2 Sb at 2.01 and 2.04 Å and 1 Fe at 2.15 Å. The shortest Fe–Sb distance is 3.47 Å and Sb–Sb 3.54 Å.", "Formation energy: −1.208 eV per atom, from ferromagnetic bcc Fe (space group Im-3m), rhombohedral Sb (space group R-3m) and O₂ molecules.", "D3's coefficients for Fe aren't steady in this crystal. As its lengths go from 85% to 102%, their change moves D3's energy by 40 meV per atom, by the program s-dftd3. In our tests of HSE06+D3, crystals in which it moved by over 8 meV per atom typically came out 2% larger in volume than in r²SCAN+rVV10, and others 3% smaller. So this cell and its energy may be false.", "Magnetism: antiferromagnetic, with no net moment. Spins are parallel out to 5.88 Å, and opposed in all of the Fe–Fe pairs at 6.16 Å and in all at 6.70 Å. The spins form alternating (010) layers, 4.5 Å apart. In the usual tetragonal axes of the undistorted crystal, they are (100) layers. The moments within atomic spheres, whose radii are about 0.4 of each atom's shortest bond and so grow with it, are Fe ±3.36, O2 ±0.07, O1 ±0.10 μB.", "This is the lowest state found from 11 collinear starts. On the structure to which parallel spins first relaxed, rougher runs with fewer k-points give the states these energies in meV per Fe, by the share of Fe–Fe pairs that are opposed: this order (none at 2.96 Å, none at 5.93 Å and all at 6.12 Å), −8.9; none at 2.96 Å, none at 5.93 Å and half at 6.12 Å, −2.6; parallel, 0; half at 2.96 Å, none at 5.93 Å and half at 6.12 Å, +45; all at 2.96 Å, none at 5.93 Å and none at 6.12 Å, +92. With each relaxed and with the full k-points, this state lies 15.1 meV per Fe below parallel spins. The list leaves out further states, from +54 up.", "Parallel spins gain 17.3 meV per Fe by a distortion that changes the crystal's symmetry, to which an opposed order led, and the comparison allows for that.", "Band gap (PBE+D3): 0.30 eV, indirect, from the zone-boundary point k = (0.5, 0, 0.5) to a point near k = (0.25, 0.33, 0). The least direct gap is 0.37 eV, at a point near k = (0.29, 0.28, 0). Here k is in the reciprocal axes of the conventional cell."], "on_the_method": {"caveats": ["D3's coefficients for Fe aren't steady in this crystal. As its lengths go from 85% to 102%, their change moves D3's energy by 40 meV per atom, by the program s-dftd3. In our tests of HSE06+D3, crystals in which it moved by over 8 meV per atom typically came out 2% larger in volume than in r²SCAN+rVV10, and others 3% smaller. So this cell and its energy may be false.", "D3's coefficients change steeply with this crystal's size, which may have given it a false cell, energy, modulus or magnetic order."]}}, "run_times": {"this_calculation": ["The learned potential PET-OMat, first guess at the structure, which DFT may not use (28 atoms): 13 s on 4 vCPUs (AMD EPYC).", "PBE+D3 single point, 10 runs (28 atoms): from 11 s (54 k-points, light settings) to 60 s (54 k-points, spin-polarised, light settings) on 4 vCPUs (AMD EPYC), summing to 4.4 min.", "PBE+D3 single point, 15 runs (spin-polarised): from 11 s (56 atoms, 24 k-points, light settings) to 99 s (56 atoms, 96 k-points) on 16 vCPUs, summing to 9.4 min.", "PBE+D3 relaxation, 4 runs (spin-polarised): from 21 s (28 atoms, 90 k-points, 8 steps) to 3.0 min (56 atoms, 54 k-points, 9 steps) on 16 vCPUs, summing to 5.2 min.", "PBE+D3 single point with band energies, 3 runs (28 atoms, 90 k-points, spin-polarised): from 54 s (bands at 11 k-points) to 59 s (bands at 103 k-points) on 16 vCPUs (AMD EPYC), summing to 2.8 min.", "s-dftd3, D3 dispersion energies at several volumes (56 atoms): 1 s on 4 vCPUs (AMD EPYC).", "Together these used 4.9 vCPU-hours."]}}